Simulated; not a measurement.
{"fragment": "Ni(Me-amd)2", "formula": "NiC8H18N4", "covered_by": "CN*, 8 in the cell, or 4.9 a nm²", "abbreviations": {"Me-amd": "N,N'-dimethylacetamidinate, C4H9N2"}, "face": "NiAl(110)", "about": "Part of a network of reactions for the thermal atomic layer deposition of NiAl on itself. The slab was cut from the crystal at rev-vdW-DF2's lattice (a = 2.881 Å), and is 6.2 Å thick, with its lowest 50% of atoms held and Al and Ni outermost. In rev-vdW-DF2 it had the lowest surface energy of 8 endings of 5 low-index faces that aren't polar, each in its smallest cell, at chemical potentials midway between those of the film's equilibria with its two neighbouring solids. In rev-vdW-DF2's tests of this slab with Cl, CO and an adatom, a finer k-mesh than the energies' moved an energy of adsorption by up to 0.02 eV (1.2%), a wider cell (where the site was the same) by 0.01 eV (1.1%), and more held layers by 0.04 eV (2.9%), where the percentages are of those energies' mean size.", "method": "Plane-wave PAW DFT in our DFT code. rev-vdW-DF2 made the structures and vibrations, from starts that learned potentials proposed, and r²SCAN+rVV10, optB88-vdW and RPBE are single points on those structures. optB88-vdW is close kin to rev-vdW-DF2, so their agreement shows little. RPBE has no dispersion, so it binds large fragments too weakly, to the slab and to each other. A star marks what is adsorbed. Energies are electronic, with no zero-point energy unless they say so. PET-MAD ran with D3 dispersion. The slab is Al56Ni56, with its lowest 56 atoms held, in a cell of 1.64 nm² by 25 Å, with a dipole correction. Its k-mesh is 2×2 shifted for structures and 3×3 for energies, which are extrapolated from a Gaussian smearing of 0.2 eV. Each energy had a search for lower electronic states. rev-vdW-DF2's also tested for a magnet, and the other methods have spin only where it found one. In a bond or a structure the slab's atoms are marked (s) and the layer's (l), and z is from the slab's highest atom under the layer alone. Atoms count as bonded within 1.22 times the sum of their covalent radii plus 0.1 Å, and hollows of different stacking aren't told apart. Wavenumbers are with the slab held still, so by the reduced mass the stretch of a bond to one of its atoms is too low, by up to about half where that atom is much the lighter. The layer is held still too, so the stretch of a heavy atom's bond to one of its light atoms can be several times too low. The layer's copies are spectators, and whatever the equation names is added to them. Every structure has that same count, which stay whole on the slab but are arranged anew, and its energy is taken against the layer alone, as its own search arranged it, which needn't be the lowest way. What is added can squeeze the spectators into the rest of a small cell, which can cost more than on a wide face at this coverage. Only a metal atom that is added, bare or in a complex, may bond to spectators, and not if one of its ligands is their like. Any other bond to one counts as another species, and so as another step. Whether such a layer would form, or last at a process's temperature, isn't tested here.", "the_layer_alone_in_rev-vdW-DF2": {"copies_by_their_bonds": {"C to 1 Al and 1 Ni; N to 1 Al": 4, "C to 1 Al and 2 Ni; N to 1 Al and 2 Ni": 3, "C to 1 Al and 2 Ni; N to 1 Al and 1 Ni": 1}}, "known_errors": ["Against 9 binding energies of H, O and small molecules on Ru, Rh and Ir, derived from measurements, the mean absolute error was 0.33 eV (29% of the mean size) in rev-vdW-DF2, 0.49 (43%) in r²SCAN+rVV10, 0.33 (29%) in optB88-vdW and 0.29 (25%) in RPBE. In rev-vdW-DF2, all of them were too strong. RPBE's error is mostly that of NH₃ and two alkanes, which it binds too weakly or not at all. In rev-vdW-DF2, 7 differences between them of over 0.2 eV (0.61 on average) were 25% off, and 100% had the right sign. So rev-vdW-DF2 missed our pass mark (0.2 eV and 25%, with differences under 50% off and 85% right in sign). Trends between faces are barely tested. No measured case had a halogen, a precursor or a large ligand, or was on Mo or a compound.", "In all 26 whole reactions that were checked against tabulated enthalpies (of metal halides, carbonyls and RuO₄), all four methods put the way from the gaseous precursor to the film too far uphill, by a mean 1.6 to 1.9 eV a molecule (47% to 57% of the mean size). Their spread doesn't show this error, and how it's shared among the steps is unknown.", "That check is of clean faces. Among spectators only two values were checked, water's binding among O on Ru and CO's barrier to burning among O on Rh (with 0.44 of a layer, against the measured 0.5), and the mean absolute error was 0.18 eV (20% of the mean size) in rev-vdW-DF2, 0.33 (37%) in r²SCAN+rVV10, 0.18 (21%) in optB88-vdW and 0.27 (30%) in RPBE. These are too few for a pass.", "A lower arrangement may exist. A fragment that is no step's reactant has seldom had such a start.", "Of 161 random states and tops on covered faces, a search twice as long from another seed found one lower by over 0.1 eV for 29 (18%), by 1.12 eV at most, and only a higher one for 25. It found one for 1 of the 2 that had none.", "In 14 random cases with no spin in the narrower cells, VASP's r²SCAN+rVV10 gave the saddles' heights over their two ends within 0.008 eV of this program's on average (1.0% of their mean size), and 0.04 eV at worst."], "search": "The learned potential PET-MAD relaxed 56 starts, and then 32 changes to the lowest. The starts brought the free molecule down onto the layer or into a hole in it, or took its poses from the clean face, so a lower form may lie behind a barrier. One more had DFT's state on the clean face, held while the spectators settled. Another learned potential relaxed the lowest again. DFT relaxed 7 of the proposed structures. The given state is from one that was taken from the path of a step.", "reaction": "Ni(Me-amd)2(g) → Ni(Me-amd)2*", "its_energy_eV": {"covered": {"rev-vdW-DF2": -3.43, "r²SCAN+rVV10": -3.35, "optB88-vdW": -3.72, "RPBE": -0.74, "range": "2.98 eV, 106% of their mean size (0.37 eV without RPBE)", "signs": "agree"}, "clean": {"rev-vdW-DF2": -3.33, "r²SCAN+rVV10": -3.45, "optB88-vdW": -3.51, "RPBE": -0.98}}, "rise_from_the_clean_face_eV": {"rev-vdW-DF2": -0.1, "r²SCAN+rVV10": 0.1, "optB88-vdW": -0.21, "RPBE": 0.24, "range": "0.45 eV, 277% of their mean size (0.31 eV without RPBE)", "signs": "differ"}, "entrance": "PET-MAD pressed the molecule through the layer onto the slab and lifted it off in several ways, and DFT relaxed only the highest point of the lowest one or two, with the height of its centre held and springs that keep its bonds from stretching far, which can raise it. A point whose layer then moved by over 0.8 Å is passed over, so the easiest way in may be lower. It lay 3.3 Å from the slab, and at -1.12 eV against the free molecule in rev-vdW-DF2. So no clear barrier over the gas was seen, but the potential may hide one further in.", "in_rev-vdW-DF2": {"bonded": "Ni to 2 Al and 2 Ni; N to 1 Al (×4)", "bonded_on_the_clean_face": "Ni to 2 Al and 2 Ni; N to 1 Al (×4)", "bonds_to_the_slab_Å": {"Ni1–Ni(s)": [2.46, 2.59], "Ni1–Al(s)": [2.6, 2.7], "N6–Al(s)": [1.99], "N12–Al(s)": [2.03], "N21–Al(s)": [1.97], "N27–Al(s)": [2.02]}, "own_bonds_Å": {"C2–N6": 1.47, "N6–C7": 1.32, "C7–C8": 1.51, "Ni1–N12": 1.94, "C7–N12": 1.39, "N12–C13": 1.49, "C17–N21": 1.47, "N21–C22": 1.32, "C22–C23": 1.5, "Ni1–N27": 1.94, "C22–N27": 1.39, "N27–C28": 1.49}, "bader_charge_e": -1.29, "bader_charges_e": {"Ni1": 0.28, "C2": 0.32, "N6": -1.32, "C7": 0.92, "C8": 0.02, "N12": -1.27, "C13": 0.29, "C17": 0.33, "N21": -1.32, "C22": 0.93, "C23": 0.01, "N27": -1.28, "C28": 0.29}, "work_function_eV": {"the_layer_alone": 5.53, "with_it": 4.31}, "to_the_nearest_spectators_Å": ["H5–N(l) 2.57", "H29–N(l) 2.72", "N12–C(l) 2.92"], "structure_Å": "Ni1 0.00 0.00 1.77; C2 1.57 3.95 2.94; H3 1.01 4.50 3.71; H4 2.37 3.36 3.41; H5 2.05 4.71 2.30; N6 0.68 3.11 2.12; C7 -0.15 2.32 2.77; C8 -0.16 2.32 4.28; H9 -0.63 1.42 4.68; H10 -0.71 3.19 4.66; H11 0.86 2.38 4.67; N12 -1.10 1.56 2.10; C13 -2.28 1.17 2.93; H14 -3.08 0.82 2.27; H15 -2.06 0.36 3.64; H16 -2.67 2.05 3.47; C17 4.09 0.57 2.93; H18 4.57 -0.10 3.66; H19 3.66 1.44 3.45; H20 4.88 0.94 2.27; N21 3.08 -0.14 2.13; C22 2.15 -0.81 2.78; C23 2.20 -0.92 4.28; H24 2.47 0.05 4.73; H25 1.25 -1.25 4.70; H26 2.98 -1.64 4.57; N27 1.16 -1.51 2.10; C28 0.58 -2.67 2.84; H29 0.08 -3.33 2.13; H30 1.38 -3.26 3.31; H31 -0.17 -2.37 3.59; Al(s) -1.38 1.60 0.09; Al(s) 1.00 -1.71 0.09; Ni(s) 0.93 0.76 -0.38; Ni(s) -1.32 -0.83 -0.30; Al(s) 0.88 3.22 0.14; Al(s) 3.22 -0.07 0.16; N(l) 4.44 4.48 1.39; N(l) -1.85 -5.15 2.72; C(l) -3.09 3.40 1.02"}, "run_times": ["a search for a fragment's layers with the learned potential PET-MAD (168 atoms): 9,302 s on 16 vCPUs (Intel Xeon).", "anneals by molecular dynamics, and relaxations with a learned potential, and not DFT (128 atoms): 136 s on one shared H100.", "relaxations with a learned potential, and not DFT, 2 runs (128 to 159 atoms): 1 to 4 s each on one shared H100.", "rev-vdW-DF2 relaxation of a slab in our DFT code, 11 runs (128 to 159 atoms): 76 to 890 s each on 16 vCPUs (AMD EPYC, Intel Xeon).", "rev-vdW-DF2 single point on a slab in our DFT code, with a search for lower electronic states, 6 runs (128 to 159 atoms): 91 to 1,254 s each on 16 vCPUs (AMD EPYC, Intel Xeon).", "a search for a fragment's poses with the learned potential PET-MAD (143 atoms): 3,121 s on 16 vCPUs (AMD EPYC).", "a search for a fragment's poses among spectators with the learned potential PET-MAD (159 atoms): 2,434 s on 16 vCPUs (Intel Xeon).", "a search for spectators' places around a held fragment with the learned potential PET-MAD (159 atoms): 341 s on 16 vCPUs (AMD EPYC).", "r²SCAN+rVV10 single point on a slab in our DFT code, with a search for lower electronic states, 3 runs (128 to 159 atoms): 262 to 500 s each on 16 vCPUs (AMD EPYC, Intel Xeon).", "optB88-vdW single point on a slab in our DFT code, with a search for lower electronic states, 3 runs (128 to 159 atoms): 89 to 185 s each on 16 vCPUs (AMD EPYC, Intel Xeon).", "RPBE single point on a slab in our DFT code, with a search for lower electronic states, 3 runs (128 to 159 atoms): 115 to 402 s each on 16 vCPUs (Intel Xeon).", "rev-vdW-DF2 force constants of an adsorbate by finite differences in our DFT code, 6 runs (159 atoms): 845 to 2,704 s each on 16 vCPUs (AMD EPYC, Intel Xeon).", "rev-vdW-DF2 relaxation with a molecule's height held in our DFT code, with the learned potential PET-MAD choosing the steps, 2 runs (159 atoms): 920 to 2,425 s each on 16 vCPUs (AMD EPYC, Intel Xeon).", "rev-vdW-DF2 single point on a slab in our DFT code, with a search for lower electronic states (159 atoms): 1,192 s on 32 vCPUs (Intel Xeon).", "r²SCAN+rVV10 single point on a slab in our DFT code, with a search for lower electronic states (159 atoms): 343 s on 32 vCPUs (AMD EPYC).", "optB88-vdW single point on a slab in our DFT code, with a search for lower electronic states (159 atoms): 253 s on 32 vCPUs (AMD EPYC).", "RPBE single point on a slab in our DFT code, with a search for lower electronic states (159 atoms): 198 s on 32 vCPUs (AMD EPYC)."]}